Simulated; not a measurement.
{"subject": "A step of wet etching: the Si–Ge bond of SiH(GeH₃)(OH)–GeH₃, attacked in water by F⁻ with NH₄⁺, with 3 further water molecules", "context": "The cluster is a free molecule that stands for one site of SiGe, with no lattice to hold it. The etchant is met in ammonium fluoride. Clusters and etchants are crossed systematically, so this needn't be a workable etch, and one step's rate isn't a film's etch rate.", "cluster_smiles": "O[SiH:1]([GeH3])[GeH3:2]", "etchant_smiles": "[F-:3].[NH4+]", "numbered_atoms": "1 is the centre, 2 leaves it, and 3 or an atom like it attacks. Protons on N, O, S and halogens are free to move, so the names are of the starting forms.", "total_charge": 0, "method": {"search": "A learned potential (OrbMol-v2), with a correction for the solvent that we fitted to DFT, searched at random for the complexes, intermediates and saddles, with protons passing directly or by way of the other molecules. It kept only paths on which the named etchant breaks the named bond, though a water may bind the centre too, and which leave the cluster's other bonds whole. So an attack by another of the molecules, on another bond or on a capping group may be faster. Most of that search ran on a quicker network that we taught to copy the potential, which then refined the lowest. All structures are closed shells, so no path by way of radicals, or of the solid's own electrons and holes, was searched.", "structures_and_vibrations": "B3LYP-D4 in PySCF, in a C-PCM continuum of water with SMD's radii (but at least 2 Å for metals), then converged the lowest candidates, followed each saddle downhill to both its ends by relaxations in short steps, and gave the vibrations, by differences of its forces. Its basis is def2-SVP on H to F, and def2-TZVP on heavier atoms without the main groups' f functions, with diffuse functions on N, chalcogens and halogens. Every structure, vibration and energy here is from DFT or beyond. ", "energies": "Final energies are single points by PySCF, in the def2-TZVPD basis with density fitting, in SMD's continuum of water at 25 °C, with SMD18's radii for Br and I and at least 2 Å for each metal. Elements past Kr have def2's scalar-relativistic core potentials, and there is no other relativity, no spin–orbit coupling and no counterpoise correction. The second continuum is C-PCM, with 1.2 times the van der Waals radii (1.32 Å for H, and at least 2.4 Å for metals) and no surface tensions. The values in a vacuum are on the same structures. There most ions with two or more negative charges don't bind their last electrons, which only the basis holds in. CCSD(T) is a composite estimate of its basis limit in a vacuum, with ωB97M-V's solvation energy added: Hartree–Fock in quadruple zeta, MP2's correlation extrapolated from triple and quadruple zeta (both by PySCF), and Psi4's DLPNO-CCSD(T) less its local MP2 in triple zeta, with its normal cut-offs, but for a tight one on pairs and looser ones on triples. The bases are jun-cc-pV(n+d)Z for H, B to F and Al to Cl, cc-pwCVnZ for the d block, and aug-cc-pwCVnZ less its highest diffuse shell for the heavier p block, with core potentials from Cu on. The d block's outer cores and the heavier p block's d shells are correlated, and other cores are frozen. On 14 small reactions of ours, the local approximation was 0.014 eV (0.6% of their mean size) from canonical CCSD(T) on average, and at most 0.04 eV (3%), and bound every complex a little too weakly.", "charges_and_bond_orders": "Charges, Wiberg's bond orders (both in intrinsic atomic orbitals) and frontier levels are ωB97M-V's in SMD. Atoms are numbered by their lines in that point's own structure, and angles are in degrees.", "free_energies": "A free energy adds to each method's energy the zero-point and thermal terms of a rigid rotor and harmonic oscillator, with Grimme's free-rotor entropy for soft modes, at 1 mol/L. Each state is the lowest arrangement that was found for it, with no symmetry number or entropy of conformers, so values are for one bond. Changes of conformer and of hydrogen bonds, the moves of protons away from an intermediate's centre or within the reactants' and products' complexes, and a metal's uptake of water are all taken to be fast.", "barriers_and_rates": "The barrier is the largest rise in free energy along the path, from the separate reactants, their complex, or any intermediate that is reached before that rise's top. B3LYP-D4, with estimated thermal terms, judges which minima off the path are so reached. But where such a minimum seemed deep enough to raise the barrier, and its way in lay within about 30 kJ/mol of that top, ωB97M-V at 25 °C settles it for all methods. Every method's barrier is along the path that is lowest by ωB97M-V, which needn't be its own lowest. Rates are Eyring's, with no tunnelling or recrossing. The continuum is that of pure water at 25 °C at every temperature, which is a rough stand-in for a hot or concentrated bath, and its own entropy is counted in the energy. Bringing molecules together costs a gas's entropy here, so a barrier from the separate reactants probably grows too fast with temperature, by roughly 15 kJ/mol in 100 K, and these rates give no reliable activation energy."}, "known_errors": "These calculations missed their check against measurements, in every method. On 31 measured rates of molecules in water, ωB97M-V's barriers are 13 kJ/mol (17%) off on average, which is over a hundredfold in rate. It orders 49 of 53 clearly different pairs of molecules' rates rightly, but its differences are about as far off as the measured ones are large. Against 19 etch rates of Si, Ge and their compounds, each taken as one site's barrier, it's 27 kJ/mol (30%) off, and orders only 16 of 21 clear pairs rightly, so it doesn't predict selectivities. Its 22 activation energies are 30 kJ/mol (51%) too low on average. No molecule tested an oxidation, fluoride's attack on Si, or any bond of Si or Ge but Si–O, and nothing tested HfO₂, ZrO₂, a low-k film or any III–V compound but AlN. For bonds of Ge, ωB97M-V rightly makes SiGe slower than Si in TMAH, but with a barrier 40 kJ/mol (46%) too high. That of Ge in H₂O₂ is 57 (83%) too high, which wrongly makes it slower than Si there, though it really etches far faster. In our own tests, three new searches in place of the one, with an earlier and less thorough way of following them up, moved 102 barriers by 4 kJ/mol (6%) on average, 13 of them by over 10, and by at most 26. Converging and vibrating the structures again in a triple-zeta basis on every atom moved 21 smaller cases' barriers by 1.2 kJ/mol (1.4%) on average, and by at most 4. The forces leave out the grid's response. Adding it, on a finer grid, moved 34 structures' free energies by 0.3 kJ/mol on average (0.4% of a typical barrier), and by at most 3.", "separate_reactants": {"about": "The zero of every level is the cluster alone at 1 mol/L, and the etchant together with its waters at 1 mol/L, each in the continuum. That leaves out the coming together of F⁻ and NH₄⁺ from a dilute bath, whose free energy is −6 kJ/mol by ωB97M-V at 1 mol/L, from three waters round each. The etchant's waters are arranged as in a further search, for forms with fewer hydrogen bonds, whose softer vibrations lower the free energy. ", "cluster": {"centre": "Si2", "centre's_charge": 0.78, "centre's_neighbours": [{"atoms": "Si2–Ge4", "group": "GeH₃, which leaves", "length_ang": 2.397, "bond_order": 0.95, "charge": 0.18}, {"atoms": "Si2–O1", "group": "OH", "length_ang": 1.675, "bond_order": 0.74, "charge": -0.91, "hydrogen_bonds_accepted": 0, "angle_from_the_leaving_atom": 111}, {"atoms": "Si2–Ge3", "group": "GeH₃", "length_ang": 2.397, "bond_order": 0.95, "charge": 0.18, "angle_from_the_leaving_atom": 110}, {"atoms": "Si2–H6", "group": "H", "length_ang": 1.485, "bond_order": 0.93, "charge": -0.14, "angle_from_the_leaving_atom": 110}], "highest_filled_eV": -9.087, "lowest_empty_eV": 0.9}, "etchant_with_its_waters": {"molecules": "F⁻ + NH₄⁺ + 3 H₂O", "highest_filled_eV": -11.274, "imaginary_modes_counted_as_real_per_cm": ["50i", "33i", "23i", "15i"]}}, "mechanism": "associative: the centre takes a new group, and the bond breaks afterwards", "lowest_path_found": [{"point": "the reactants' complex", "molecules": "Ge₂SiH₈O + F⁻ + NH₄⁺ + 3 H₂O", "free_energy_at_25_C_kJ_per_mol": {"ωB97M-V": 30.1, "PBE0-D3(BJ)": 22.4, "r²SCAN-D4": 22.9, "LC-ωPBE-D3(BJ)": 31.5, "ωB97M-V in C-PCM": 27.6}, "energy_without_thermal_terms_by_ωB97M-V_kJ_per_mol": -50.5, "centre": "Si2", "centre's_charge": 0.77, "centre's_neighbours": [{"atoms": "Si2–Ge4", "group": "GeH₃, which leaves", "length_ang": 2.394, "bond_order": 0.96, "charge": 0.19}, {"atoms": "Si2–O1", "group": "OH", "length_ang": 1.657, "bond_order": 0.77, "charge": -0.91, "hydrogen_bonds_accepted": 1, "angle_from_the_leaving_atom": 109}, {"atoms": "Si2–Ge3", "group": "GeH₃", "length_ang": 2.396, "bond_order": 0.95, "charge": 0.17, "angle_from_the_leaving_atom": 110}, {"atoms": "Si2–H11", "group": "H", "length_ang": 1.492, "bond_order": 0.9, "charge": -0.16, "angle_from_the_leaving_atom": 108}]}, {"point": "held point 1", "what": "No clearly lower saddle was found for this part, in which Si2–F5 forms. So B3LYP-D4 held that bond at a series of lengths, and relaxed each structure from its neighbour, starting from an arrangement that the learned potential had searched for. This is that scan's highest point.", "scan's_lengths_ang": [1.89, 1.97, 2.12, 2.28, 2.44], "scan's_B3LYP-D4_energies_above_a_minimum_with_the_bond_whole_kJ_per_mol": [5.0, 2.8, 0.8, -0.6, -1.6], "free_energy_at_25_C_kJ_per_mol": {"ωB97M-V": 41.8, "PBE0-D3(BJ)": 45.3, "r²SCAN-D4": 45.2, "LC-ωPBE-D3(BJ)": 49.8, "ωB97M-V in C-PCM": 37.4}, "energy_without_thermal_terms_by_ωB97M-V_kJ_per_mol": -33.8, "centre": "Si2", "centre's_charge": 0.87, "centre's_neighbours": [{"atoms": "Si2–Ge4", "group": "GeH₃, which leaves", "length_ang": 2.408, "bond_order": 0.92, "charge": 0.15}, {"atoms": "Si2–O1", "group": "OH", "length_ang": 1.771, "bond_order": 0.57, "charge": -0.97, "hydrogen_bonds_accepted": 0, "angle_from_the_leaving_atom": 97}, {"atoms": "Si2–Ge3", "group": "GeH₃", "length_ang": 2.409, "bond_order": 0.92, "charge": 0.14, "angle_from_the_leaving_atom": 117}, {"atoms": "Si2–F5", "group": "F", "length_ang": 1.891, "bond_order": 0.31, "charge": -0.62, "hydrogen_bonds_accepted": 2, "angle_from_the_leaving_atom": 85}, {"atoms": "Si2–H11", "group": "H", "length_ang": 1.486, "bond_order": 0.9, "charge": -0.18, "angle_from_the_leaving_atom": 121}]}, {"point": "intermediate 1", "what": "an adduct", "molecules": "Ge₂SiH₈OF⁻ + NH₄⁺ + 3 H₂O", "free_energy_at_25_C_kJ_per_mol": {"ωB97M-V": 41.6, "PBE0-D3(BJ)": 46.1, "r²SCAN-D4": 44.7, "LC-ωPBE-D3(BJ)": 48.4, "ωB97M-V in C-PCM": 34.2}, "energy_without_thermal_terms_by_ωB97M-V_kJ_per_mol": -38.3, "centre": "Si2", "centre's_charge": 0.85, "centre's_neighbours": [{"atoms": "Si2–Ge4", "group": "GeH₃, which leaves", "length_ang": 2.399, "bond_order": 0.94, "charge": 0.16}, {"atoms": "Si2–O1", "group": "OH", "length_ang": 1.807, "bond_order": 0.52, "charge": -0.91, "hydrogen_bonds_accepted": 1, "angle_from_the_leaving_atom": 91}, {"atoms": "Si2–Ge3", "group": "GeH₃", "length_ang": 2.406, "bond_order": 0.93, "charge": 0.14, "angle_from_the_leaving_atom": 123}, {"atoms": "Si2–F5", "group": "F", "length_ang": 1.877, "bond_order": 0.34, "charge": -0.66, "hydrogen_bonds_accepted": 1, "angle_from_the_leaving_atom": 86}, {"atoms": "Si2–H11", "group": "H", "length_ang": 1.49, "bond_order": 0.9, "charge": -0.18, "angle_from_the_leaving_atom": 120}]}, {"point": "saddle 1", "what": "Between the two ends of its descents, Si2–Ge4 breaks.", "unstable_mode_per_cm": "67i", "that_mode_mostly_changes": ["Si2–Ge4"], "free_energy_at_25_C_kJ_per_mol": {"ωB97M-V": 52.4, "PBE0-D3(BJ)": 60.9, "r²SCAN-D4": 58.8, "LC-ωPBE-D3(BJ)": 80.3, "ωB97M-V in C-PCM": 49.2}, "energy_without_thermal_terms_by_ωB97M-V_kJ_per_mol": -21.0, "centre": "Si2", "centre's_charge": 1.26, "centre's_neighbours": [{"atoms": "Si2–Ge4", "group": "GeH₃, which leaves", "length_ang": 3.501, "bond_order": 0.14, "charge": -0.39}, {"atoms": "Si2–O1", "group": "OH", "length_ang": 1.66, "bond_order": 0.72, "charge": -0.88, "hydrogen_bonds_accepted": 1, "angle_from_the_leaving_atom": 72}, {"atoms": "Si2–Ge3", "group": "GeH₃", "length_ang": 2.389, "bond_order": 0.93, "charge": 0.15, "angle_from_the_leaving_atom": 74}, {"atoms": "Si2–F5", "group": "F", "length_ang": 1.653, "bond_order": 0.57, "charge": -0.59, "hydrogen_bonds_accepted": 1, "angle_from_the_leaving_atom": 167}, {"atoms": "Si2–H11", "group": "H", "length_ang": 1.48, "bond_order": 0.88, "charge": -0.18, "angle_from_the_leaving_atom": 88}], "other_imaginary_modes_counted_as_real_per_cm": ["46i"]}, {"point": "intermediate 2", "what": "an intermediate with the bond broken and a new group on the centre", "molecules": "GeSiH₅OF + GeH₃⁻ + NH₄⁺ + 3 H₂O", "free_energy_at_25_C_kJ_per_mol": {"ωB97M-V": 40.6, "PBE0-D3(BJ)": 45.8, "r²SCAN-D4": 42.4, "LC-ωPBE-D3(BJ)": 67.2, "ωB97M-V in C-PCM": 32.2}, "energy_without_thermal_terms_by_ωB97M-V_kJ_per_mol": -32.6, "centre": "Si2", "centre's_charge": 1.3, "centre's_neighbours": [{"atoms": "Si2–Ge4", "group": "GeH₃, which leaves", "length_ang": 4.113, "bond_order": 0, "charge": -0.37}, {"atoms": "Si2–O1", "group": "OH", "length_ang": 1.638, "bond_order": 0.79, "charge": -0.91, "hydrogen_bonds_accepted": 1, "angle_from_the_leaving_atom": 71}, {"atoms": "Si2–Ge3", "group": "GeH₃", "length_ang": 2.39, "bond_order": 0.94, "charge": 0.17, "angle_from_the_leaving_atom": 81}, {"atoms": "Si2–F5", "group": "F", "length_ang": 1.641, "bond_order": 0.59, "charge": -0.6, "hydrogen_bonds_accepted": 0, "angle_from_the_leaving_atom": 173}, {"atoms": "Si2–H11", "group": "H", "length_ang": 1.478, "bond_order": 0.88, "charge": -0.19, "angle_from_the_leaving_atom": 71}]}, {"point": "saddle 2", "what": "Between the two ends of its descents, H18 moves from O1 to Ge4.", "unstable_mode_per_cm": "1198i", "that_mode_mostly_changes": ["O1–H18", "Ge4–H18"], "free_energy_at_25_C_kJ_per_mol": {"ωB97M-V": 44.1, "PBE0-D3(BJ)": 43.5, "r²SCAN-D4": 32.9, "LC-ωPBE-D3(BJ)": 62.2, "ωB97M-V in C-PCM": 32.6}, "energy_without_thermal_terms_by_ωB97M-V_kJ_per_mol": -13.3, "centre": "Si2", "centre's_charge": 1.3, "centre's_neighbours": [{"atoms": "Si2–Ge4", "group": "GeH₃, which leaves", "length_ang": 4.133, "bond_order": 0, "charge": -0.14}, {"atoms": "Si2–O1", "group": "OH", "length_ang": 1.62, "bond_order": 0.85, "charge": -0.94, "hydrogen_bonds_accepted": 2, "angle_from_the_leaving_atom": 41}, {"atoms": "Si2–Ge3", "group": "GeH₃", "length_ang": 2.393, "bond_order": 0.92, "charge": 0.14, "angle_from_the_leaving_atom": 76}, {"atoms": "Si2–F5", "group": "F", "length_ang": 1.642, "bond_order": 0.59, "charge": -0.6, "hydrogen_bonds_accepted": 0, "angle_from_the_leaving_atom": 105}, {"atoms": "Si2–H11", "group": "H", "length_ang": 1.484, "bond_order": 0.88, "charge": -0.19, "angle_from_the_leaving_atom": 145}], "other_changing_bonds": [{"atoms": "O1–H18", "length_ang": 1.232, "bond_order": 0.39}, {"atoms": "Ge4–H18", "length_ang": 1.867, "bond_order": 0.53}]}, {"point": "the products' complex", "molecules": "GeSiH₄OF⁻ + GeH₄ + NH₄⁺ + 3 H₂O", "free_energy_at_25_C_kJ_per_mol": {"ωB97M-V": -46.3, "PBE0-D3(BJ)": -34.0, "r²SCAN-D4": -44.0, "LC-ωPBE-D3(BJ)": -36.0, "ωB97M-V in C-PCM": -48.9}, "energy_without_thermal_terms_by_ωB97M-V_kJ_per_mol": -109.5, "centre": "Si2", "centre's_charge": 1.31, "centre's_neighbours": [{"atoms": "Si2–Ge4", "group": "GeH₄, which leaves", "length_ang": 4.332, "bond_order": 0, "charge": 0.38}, {"atoms": "Si2–O1", "group": "O", "length_ang": 1.592, "bond_order": 0.96, "charge": -1.03, "hydrogen_bonds_accepted": 3}, {"atoms": "Si2–Ge3", "group": "GeH₃", "length_ang": 2.403, "bond_order": 0.9, "charge": 0.12}, {"atoms": "Si2–F5", "group": "F", "length_ang": 1.651, "bond_order": 0.57, "charge": -0.61, "hydrogen_bonds_accepted": 0}, {"atoms": "Si2–H11", "group": "H", "length_ang": 1.49, "bond_order": 0.85, "charge": -0.22}], "imaginary_modes_counted_as_real_per_cm": ["56i"]}], "barrier": {"at_25_C_kJ_per_mol": {"ωB97M-V": 52.4, "PBE0-D3(BJ)": 60.9, "r²SCAN-D4": 58.8, "LC-ωPBE-D3(BJ)": 80.3, "ωB97M-V in C-PCM": 49.2}, "range_over_the_methods_kJ_per_mol": 31.1, "that_range_as_percent_of_ωB97M-V's_barrier": 59, "by_ωB97M-V_it_runs": "from the separate reactants to saddle 1", "its_parts_by_ωB97M-V_kJ_per_mol": {"energy_in_a_vacuum": -83.5, "the_continuum": 62.5, "zero_point_energy": 9.8, "thermal_enthalpy": -4.2, "minus_T_times_entropy": 67.9}, "the_same_rise_by_the_structures'_B3LYP-D4_kJ_per_mol": 76.6}, "rates": [{"celsius": 25, "barrier_by_ωB97M-V_kJ_per_mol": 52.4, "log10_of_the_rate_per_second_with_1_mol_per_L_of_etchant_with_its_parts_together": {"ωB97M-V": 3.6, "PBE0-D3(BJ)": 2.1, "r²SCAN-D4": 2.5, "LC-ωPBE-D3(BJ)": -1.3, "ωB97M-V in C-PCM": 4.2}}, {"celsius": 80, "barrier_by_ωB97M-V_kJ_per_mol": 64.0, "log10_of_the_rate_per_second_with_1_mol_per_L_of_etchant_with_its_parts_together": {"ωB97M-V": 3.4, "PBE0-D3(BJ)": 2.1, "r²SCAN-D4": 2.5, "LC-ωPBE-D3(BJ)": -0.7, "ωB97M-V in C-PCM": 3.9}}], "net_reaction": {"about": "That bond's reaction with the neutral reagent, between separate molecules in the continuum with no explicit water, each at 1 mol/L but for water, which is pure. Against eight measured equilibria, ωB97M-V's net reactions are 28 kJ/mol (109%) too favourable for the four in which HF replaces a borate's OH, and 6 (47%) off on average for the rest. Against the NBS tables (Wagman et al., J. Phys. Chem. Ref. Data 11, Suppl. 2, 1982), ωB97M-V in SMD hydrates a lone HF 14 kJ/mol (43%) too weakly, and a water 4 kJ/mol (16%) too strongly, which by itself makes the side with HF too high.", "smiles": "F + O[SiH]([GeH3])[GeH3] >> O[SiH](F)[GeH3] + [GeH4]", "free_energy_at_25_C_kJ_per_mol": {"ωB97M-V": -129.8, "PBE0-D3(BJ)": -110.2, "r²SCAN-D4": -126.0, "LC-ωPBE-D3(BJ)": -119.5, "CCSD(T)": -124.3, "ωB97M-V in C-PCM": -130.0}, "energy_without_thermal_terms_by_ωB97M-V_kJ_per_mol": -122.3}, "other_saddles_or_held_points": {"about": "These are the structures' own B3LYP-D4 energies, with no thermal terms, above the reactants' complex. None is on the paths above.", "list": [{"between": ["the reactants' complex", "intermediate 2"], "is_a_saddle": true, "energy_kJ_per_mol": 76.4, "changing_bonds_ang": ["Si–Ge 2.95"]}]}, "starts_in_the_search": 9635, "series": ["Si(GeH₃)–GeH₃, with H or OH on the centre, in which what changes is the number of OH groups on the centre", "SiH(GeH₃)(OH)–GeH₃ with each etchant"], "structures_ang": {"the separate cluster": ["O -0.888 0.195 2.021", "Si 0.234 -0.151 0.826", "Ge 0.859 1.815 -0.393", "Ge -0.575 -1.838 -0.672", "H -1.759 0.521 1.744", "H 1.406 -0.667 1.578", "H 1.937 1.473 -1.443", "H 1.424 2.909 0.540", "H -0.359 2.405 -1.136", "H -1.830 -1.343 -1.421", "H -0.950 -3.135 0.079", "H 0.502 -2.183 -1.724"], "the reactants' complex": ["O -0.574 1.219 -1.026", "Si -1.136 -0.061 -1.915", "Ge 0.504 -1.785 -2.197", "Ge -3.077 -0.953 -0.834", "F 1.852 1.544 -0.484", "N 2.254 -0.626 0.972", "O 1.423 2.791 1.789", "O -1.091 1.579 1.678", "O -0.287 -0.995 2.135", "H 0.423 1.344 -0.865", "H -1.538 0.413 -3.271", "H 0.003 -2.813 -3.235", "H 1.856 -1.228 -2.694", "H 0.763 -2.540 -0.877", "H -3.843 -1.892 -1.792", "H -4.045 0.165 -0.387", "H -2.702 -1.775 0.419", "H 2.152 0.229 0.354", "H 1.329 -0.834 1.419", "H 2.547 -1.431 0.410", "H 2.957 -0.453 1.698", "H 1.637 2.402 0.899", "H 1.425 3.751 1.657", "H -0.260 2.079 1.854", "H -1.074 1.481 0.699", "H -0.634 -0.072 2.021", "H -0.862 -1.540 1.575"], "held point 1": ["O -0.423 0.484 -3.813", "Si -0.658 0.573 -2.059", "Ge 1.395 -0.532 -1.450", "Ge -2.669 -0.747 -1.950", "F -0.937 0.837 -0.208", "N -1.026 -1.154 1.679", "O 2.654 1.045 1.905", "O 1.371 -1.041 3.107", "O 0.497 2.577 1.229", "H -0.341 -0.415 -4.165", "H -0.713 2.056 -2.130", "H 2.538 0.467 -1.123", "H 1.950 -1.431 -2.587", "H 1.276 -1.441 -0.201", "H -2.588 -1.862 -0.874", "H -3.030 -1.459 -3.280", "H -3.914 0.097 -1.565", "H -1.014 -0.396 0.963", "H -0.146 -1.119 2.253", "H -1.091 -2.060 1.201", "H -1.844 -1.042 2.286", "H 3.007 0.704 1.068", "H 1.906 1.636 1.634", "H 1.272 -0.815 4.044", "H 1.868 -0.281 2.706", "H 0.711 3.335 0.664", "H -0.051 1.984 0.664"], "intermediate 1": ["O -1.502 -2.146 0.954", "Si -0.671 -1.822 -0.618", "Ge -1.986 0.142 -1.069", "Ge 1.473 -1.752 0.457", "F 0.275 -1.530 -2.213", "N 0.932 2.490 -0.467", "O -1.351 -0.200 2.783", "O 1.490 0.786 -2.625", "O 0.747 1.408 2.109", "H -2.425 -2.428 0.858", "H -1.139 -3.092 -1.242", "H -3.502 -0.193 -1.002", "H -1.781 1.254 -0.011", "H -1.752 0.815 -2.446", "H 2.316 -2.991 0.049", "H 2.326 -0.529 0.045", "H 1.430 -1.761 2.005", "H 0.044 2.957 -0.679", "H 1.152 1.807 -1.234", "H 0.851 2.011 0.465", "H 1.672 3.197 -0.420", "H -1.439 -0.929 2.105", "H -2.172 0.309 2.709", "H 2.439 0.595 -2.667", "H 1.058 -0.094 -2.489", "H 1.534 0.879 2.309", "H -0.018 0.815 2.333"], "saddle 1": ["O -1.335 -0.782 1.412", "Si -0.359 0.376 2.092", "Ge 0.828 1.947 0.738", "Ge -2.780 2.007 0.159", "F 0.816 -0.616 2.699", "N -0.443 -0.605 -2.058", "O 2.346 -0.385 -1.670", "O 2.233 -2.037 0.567", "O -0.375 -2.791 -0.248", "H -2.096 -0.359 0.964", "H -0.979 0.983 3.291", "H 2.346 1.654 0.787", "H 0.594 3.348 1.341", "H 0.385 1.967 -0.732", "H -2.417 3.543 -0.076", "H -2.522 1.576 -1.365", "H -4.359 2.199 -0.011", "H -1.035 0.149 -1.684", "H -0.558 -1.471 -1.482", "H -0.705 -0.788 -3.032", "H 0.567 -0.343 -1.999", "H 2.383 -0.922 -0.845", "H 2.696 0.483 -1.417", "H 2.992 -2.603 0.775", "H 1.988 -1.612 1.409", "H 0.580 -2.708 -0.038", "H -0.794 -2.211 0.423"], "intermediate 2": ["O 1.246 -0.199 1.175", "Si 1.029 -1.720 1.742", "Ge 0.869 -3.279 -0.062", "Ge -2.494 -0.411 0.071", "F 2.403 -2.105 2.553", "N 1.597 0.395 -1.552", "O -0.255 1.787 1.941", "O -0.012 3.418 -0.237", "O -0.901 1.578 -2.082", "H 1.521 0.171 -0.533", "H -0.027 -1.766 2.776", "H -0.235 -4.318 0.209", "H 0.550 -2.544 -1.377", "H 2.206 -4.032 -0.239", "H -1.500 -1.567 0.563", "H -3.821 -1.274 0.306", "H -2.563 0.289 1.520", "H 0.683 0.572 1.517", "H 0.696 0.817 -1.874", "H 1.783 -0.468 -2.075", "H 2.365 1.056 -1.708", "H -0.201 2.422 1.180", "H -1.145 1.391 1.871", "H -0.566 4.212 -0.206", "H -0.388 2.866 -0.963", "H -1.321 1.729 -2.944", "H -1.521 0.981 -1.571"], "saddle 2": ["O -0.596 -0.205 1.072", "Si -1.381 0.373 2.366", "Ge -1.805 2.724 2.224", "Ge 1.214 1.708 -0.561", "F -0.452 0.151 3.701", "N 0.452 -1.228 -2.798", "O -1.752 -1.431 -1.073", "O 1.075 -2.365 1.143", "O 2.594 -1.714 -1.047", "H 0.407 -1.891 -3.579", "H -2.600 -0.430 2.634", "H -2.392 3.085 0.844", "H -2.820 3.159 3.303", "H -0.513 3.542 2.427", "H 0.906 1.828 -2.106", "H 2.751 1.338 -0.639", "H 1.330 3.236 -0.190", "H 0.122 0.573 0.442", "H -0.416 -1.302 -2.211", "H 0.530 -0.274 -3.168", "H 1.289 -1.432 -2.197", "H -2.518 -0.908 -1.352", "H -1.406 -0.973 -0.266", "H 0.544 -3.156 0.964", "H 0.425 -1.618 1.158", "H 2.085 -1.970 -0.236", "H 2.925 -0.821 -0.853"], "the products' complex": ["O -1.039 -0.811 0.348", "Si -2.057 0.304 0.852", "Ge -1.011 2.053 2.125", "Ge 0.948 2.346 -1.508", "F -3.160 -0.362 1.884", "N 1.591 -0.838 0.826", "O -0.478 -1.353 -2.191", "O 2.240 -1.204 -1.934", "O -1.237 -3.431 0.919", "H 0.527 -0.808 0.714", "H -2.917 0.858 -0.232", "H 0.323 1.577 2.744", "H -0.693 3.287 1.252", "H -1.907 2.541 3.287", "H 1.741 1.803 -2.711", "H 0.875 3.881 -1.595", "H -0.475 1.766 -1.530", "H 1.653 1.943 -0.204", "H 1.924 0.040 1.235", "H 2.004 -0.960 -0.124", "H 1.866 -1.618 1.430", "H -0.747 -1.155 -1.247", "H -0.798 -2.250 -2.364", "H 1.267 -1.273 -2.117", "H 2.507 -0.366 -2.341", "H -1.742 -3.516 1.741", "H -1.205 -2.453 0.742"]}, "run_times": ["search by a learned potential (OrbMol-v2) plus a model of solvation (27 atoms): 741 s on 32 vCPUs (AMD EPYC).", "convergence of saddles, with the descents to their ends, by B3LYP-D4 in C-PCM water, in PySCF, 4 runs (27 atoms): 594 to 1,323 s each on 8 vCPUs (AMD EPYC, Intel Xeon).", "relaxation of the lowest candidates by B3LYP-D4 in C-PCM water, in PySCF, 4 runs (27 atoms): 502 to 664 s each on 8 vCPUs (AMD EPYC).", "vibrations by B3LYP-D4 in C-PCM water, in PySCF, 8 runs (27 atoms): 765 to 1,322 s each on 16 vCPUs (AMD EPYC).", "def2-TZVPD single points in PySCF, in four functionals in SMD water, and in ωB97M-V also in C-PCM and a vacuum, 14 runs (2 to 27 atoms): 11 to 1,375 s each on 4 vCPUs (AMD EPYC, Intel Xeon).", "search by a learned potential (OrbMol-v2) plus a model of solvation, 4 runs (12 to 27 atoms): 19 to 849 s each on 16 vCPUs (AMD EPYC).", "relaxed scan of a bond by B3LYP-D4 in C-PCM water, in PySCF (27 atoms): 208 s on 8 vCPUs (AMD EPYC).", "relaxation of the lowest candidates by B3LYP-D4 in C-PCM water, in PySCF, 9 runs (2 to 15 atoms): 12 to 224 s each on 4 vCPUs (AMD EPYC, Intel Xeon).", "vibrations by B3LYP-D4 in C-PCM water, in PySCF, 5 runs (2 to 15 atoms): 7 to 295 s each on 4 vCPUs (AMD EPYC).", "search by a learned potential (OrbMol-v2) plus a model of solvation, 3 runs (2 to 9 atoms): 11 to 191 s each on 4 vCPUs (AMD EPYC)."]}